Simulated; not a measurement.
{"material": "amorphous SiO₂/largely crystalline HfO₂ with an oxide layer of 75% Ge and 25% Pa", "family": "dipole layers between amorphous silica and largely crystalline hafnia", "design": {"dopant": "Pa", "codopant": "Ge", "share": 75}, "added_cations_1e14_per_cm2": {"Ge": 5.44, "Pa": 1.81}, "method": "Learned potentials made this structure. NEP89 quenched the two films, and PET-MAD relaxed them, and then, with every mass set to 25 u, melted the middle of the stack at 5000 K, held it at 3200 K for 4.5 ps, cooled it to 1400 K in 9 ps and then to 100 K, and relaxed it. r²SCAN at 500 eV (PAW, Γ point, dipole correction) then relaxed it for up to 12 steps, towards 0.12 eV/Å. Atoms tagged 0 stayed where the potentials put them, and those tagged 2 moved as one body. The undoped stacks' and crystalline oxides' values were calculated beforehand in the DFT code, with the same PAW files. A threshold shift is the vacuum step of a blank, which is the same stack with a layer of HfO₂, less this stack's.", "check_against_measurements": "This method missed its check: for six elements, differences between mean shifts were 0.32 V off, where 0.25 was allowed and predicting no change gives 0.44. That supports a large change's direction, and not its size. The other quantities are unchecked. No measured shift was compared for Ge. No measured shift was compared for Pa.", "limits": "There is no silicon channel, gate metal or fixed charge, and the layer was put at the interface by hand. The potentials have no explicit long-range electrostatics. PET-MAD's energies favour large dipoles more than r²SCAN's do, so it probably exaggerates differences between layers. The slab's free faces can set its gap. The melt's height is fixed by an assumed volume for each oxide, which the added thickness mostly repeats.", "note": "This is one small glass. Its step scatters from glass to glass by 0.6 to 1.2 V, depending on the layer, so only the mean of many is a prediction. A state's shares are as the DFT code divides it among the atoms, and another division would give other shares.", "zero_of_the_shifts": "The blank only adds HfO₂ to HfO₂, which should shift nothing, yet its vacuum step lies 0.26 ± 0.05 V from that of the stack with no layer, for an unknown cause. So the zero of these shifts is unsure by about that much, and those from the blank were mostly more negative than the measured ones. This layer's mean shift is negative from the blank and positive from the stack with no layer, so the calculation doesn't show which way it moves a threshold.", "threshold_shift_of_all_cells_V": {"mean": -0.126, "standard_error": 0.066, "cells": 125, "mean_from_the_stack_with_no_layer": 0.135}, "r2SCAN": {"vacuum_step_hafnia_less_silica_eV": -1.826, "slab_gap_eV": 2.843, "highest_filled_state_shares": {"O": 0.95, "Si": 0.0, "Hf": 0.05, "Pa": 0.0, "Ge": 0.0}, "lowest_empty_state_shares": {"O": 0.09, "Si": 0.0, "Hf": 0.0, "Pa": 0.91, "Ge": 0.0}, "threshold_shift_V": 0.398, "largest_force_left_eV_per_angstrom": 0.12, "dopants": {"Ge": {"effective_coordination_number": 3.97, "oxygen_bond_angstrom": 1.755, "share_of_its_oxygens_on_Si": 0.43, "share_of_its_oxygens_on_Hf": 0.38}, "Pa": {"effective_coordination_number": 5.46, "oxygen_bond_angstrom": 2.181, "share_of_its_oxygens_on_Si": 0.09, "share_of_its_oxygens_on_Hf": 0.64}}, "Si_O_Si_bridges": 41, "oxygens_on_one_Si": 14, "O_O_bonds": 0}, "structure_from_the_learned_potentials": {"cell_angstrom": [10.5, 10.5, 29.0], "elements": "O Si Si Si O O O Si O O O Si Si O Si O Si Si Si O Si O O Si O O O Si Si O O O O O Si O O Si O O Si O O O O Si O O Si O O O O Si O Si O O O Si Si O O Si O O O O O O O O O O O O O O O Hf O O O Hf O O O Hf O O Hf O Hf O O O O Hf O O O Hf O O Hf O O Hf Hf Hf O O O Hf O Hf O O O O O Hf Hf Hf Hf O O O Hf Hf O O Hf O O O Hf Hf Hf O Hf O O O O Pa O O O O Ge O O Pa Ge Ge O O Ge Ge O O O O O O O O Ge", "tags": "0011110000011011100100011010011000111010011111001101010011111000110111101221211111121212122121112112222112212112212122121212211112221222112122211111111111111111111111111", "positions_angstrom": [[3.377, 3.662, 5.712], [4.443, 4.417, 6.696], [7.364, 6.826, 8.706], [0.888, 0.125, 15.575], [2.026, 9.577, 15.082], [0.786, 6.927, 11.856], [4.053, 10.207, 8.161], [3.452, 9.07, 7.158], [10.32, 10.194, 5.526], [0.429, 7.787, 6.809], [9.6, 4.135, 7.024], [3.277, 9.993, 11.629], [5.084, 0.289, 9.27], [0.727, 4.237, 5.069], [4.919, 2.702, 14.483], [5.252, 1.914, 9.377], [0.822, 8.289, 10.975], [1.226, 7.245, 8.158], [0.24, 4.218, 8.142], [2.179, 7.239, 14.051], [5.361, 7.169, 6.641], [0.87, 9.965, 7.981], [9.397, 2.346, 5.035], [8.074, 5.714, 11.566], [0.809, 1.194, 9.859], [4.699, 8.564, 6.254], [0.222, 0.902, 14.309], [9.644, 3.925, 5.437], [10.428, 0.563, 8.656], [7.418, 6.116, 10.142], [9.066, 0.07, 9.306], [4.219, 6.012, 6.574], [7.773, 5.666, 7.668], [6.551, 6.678, 5.649], [1.819, 1.95, 10.873], [7.046, 4.656, 12.222], [10.142, 3.592, 9.521], [0.819, 9.331, 6.481], [0.757, 3.253, 15.776], [2.749, 7.837, 7.996], [1.814, 3.294, 5.915], [8.248, 8.18, 8.749], [2.498, 0.898, 11.888], [2.283, 8.97, 10.887], [4.879, 3.742, 13.278], [3.032, 8.565, 14.333], [6.019, 4.172, 6.304], [0.948, 5.666, 8.254], [7.826, 9.579, 9.467], [6.518, 10.234, 8.802], [9.992, 1.498, 7.403], [10.243, 9.26, 11.68], [1.41, 1.772, 5.505], [4.36, 3.255, 9.624], [2.364, 9.515, 6.03], [7.235, 5.285, 6.159], [3.662, 9.323, 13.041], [2.922, 2.718, 10.037], [0.5, 7.814, 9.48], [10.065, 3.492, 11.17], [5.444, 4.784, 12.208], [4.112, 3.984, 8.221], [5.928, 7.349, 8.168], [10.37, 1.303, 5.821], [9.47, 4.93, 11.505], [1.058, 3.134, 11.686], [1.483, 3.366, 7.513], [10.48, 10.042, 16.783], [4.586, 10.249, 10.721], [4.889, 4.334, 10.74], [5.112, 6.319, 12.749], [8.346, 4.826, 5.042], [10.383, 1.73, 18.301], [3.395, 5.326, 22.147], [10.394, 0.075, 22.144], [8.744, 1.374, 20.229], [6.894, 7.853, 21.957], [5.272, 3.813, 19.591], [1.307, 5.918, 16.483], [3.582, 7.811, 19.762], [3.004, 9.562, 18.879], [1.624, 1.535, 20.263], [4.41, 8.03, 15.057], [10.395, 3.852, 23.533], [3.421, 1.574, 18.376], [8.643, 2.558, 23.904], [8.529, 3.915, 20.111], [1.644, 1.189, 22.427], [2.744, 3.86, 17.788], [5.143, 7.811, 23.913], [3.395, 3.851, 23.53], [5.044, 10.476, 16.622], [5.146, 1.188, 22.427], [1.536, 7.018, 20.118], [0.186, 9.817, 19.37], [6.837, 0.978, 18.568], [3.393, 2.6, 21.944], [8.849, 0.316, 18.378], [5.079, 1.388, 20.354], [1.648, 4.998, 23.964], [3.394, 0.073, 22.141], [8.644, 6.444, 22.444], [1.644, 2.558, 23.898], [6.664, 8.776, 13.787], [1.722, 5.576, 18.427], [8.645, 10.255, 23.961], [10.395, 5.328, 22.152], [6.854, 7.672, 19.783], [10.393, 9.108, 23.54], [1.58, 0.455, 18.508], [8.271, 7.022, 12.448], [5.144, 2.557, 23.899], [10.387, 2.603, 21.946], [8.66, 5.225, 18.584], [5.145, 4.997, 23.963], [10.161, 8.015, 19.837], [10.385, 7.855, 21.958], [8.642, 7.812, 23.919], [5.38, 8.962, 19.422], [6.893, 2.601, 21.944], [5.187, 6.642, 20.381], [8.644, 1.191, 22.43], [6.873, 2.649, 19.791], [5.146, 6.44, 22.441], [6.896, 3.85, 23.532], [6.862, 6.526, 15.174], [1.895, 1.117, 16.49], [8.735, 3.102, 14.664], [4.912, 0.221, 18.624], [3.394, 9.106, 23.536], [6.896, 5.326, 22.149], [1.646, 10.253, 23.958], [10.459, 2.956, 19.895], [5.143, 10.253, 23.959], [1.642, 7.812, 23.911], [8.646, 4.999, 23.965], [8.501, 8.98, 12.605], [3.481, 3.01, 19.81], [6.894, 9.106, 23.539], [1.802, 4.161, 20.096], [1.644, 6.441, 22.441], [6.895, 0.073, 22.144], [3.392, 7.851, 21.956], [8.626, 6.584, 20.315], [3.39, 6.608, 18.302], [8.532, 7.396, 16.22], [0.093, 5.306, 13.994], [7.288, 6.703, 18.012], [7.486, 9.367, 11.018], [7.635, 3.572, 17.776], [2.337, 2.854, 16.429], [3.518, 2.928, 15.206], [6.123, 2.876, 15.579], [6.473, 0.046, 15.211], [5.718, 7.283, 14.106], [7.79, 2.893, 16.166], [9.822, 8.002, 14.357], [9.966, 7.025, 18.102], [0.202, 4.881, 15.677], [0.538, 6.927, 13.569], [9.223, 2.319, 11.999], [8.187, 0.351, 13.66], [5.167, 1.191, 13.957], [8.321, 9.061, 19.379], [10.447, 4.429, 18.457], [9.05, 5.226, 16.314], [8.158, 1.183, 16.417], [7.672, 9.203, 16.589], [9.298, 1.741, 13.672]]}, "structure_after_r2SCAN": {"cell_angstrom": [10.5, 10.5, 29.0], "elements": "O Si Si Si O O O Si O O O Si Si O Si O Si Si Si O Si O O Si O O O Si Si O O O O O Si O O Si O O Si O O O O Si O O Si O O O O Si O Si O O O Si Si O O Si O O O O O O O O O O O O O O O Hf O O O Hf O O O Hf O O Hf O Hf O O O O Hf O O O Hf O O Hf O O Hf Hf Hf O O O Hf O Hf O O O O O Hf Hf Hf Hf O O O Hf Hf O O Hf O O O Hf Hf Hf O Hf O O O O Pa O O O O Ge O O Pa Ge Ge O O Ge Ge O O O O O O O O Ge", "tags": "0011110000011011100100011010011000111010011111001101010011111000110111101221211111121212122121112112222112212112212122121212211112221222112122211111111111111111111111111", "positions_angstrom": [[3.377, 3.662, 5.712], [4.443, 4.417, 6.696], [7.358, 6.817, 8.706], [0.857, -0.008, 15.515], [2.007, 9.466, 15.014], [0.794, 6.904, 11.85], [4.053, 10.207, 8.161], [3.452, 9.07, 7.158], [10.32, 10.194, 5.526], [0.429, 7.787, 6.809], [9.6, 4.135, 7.024], [3.274, 9.955, 11.604], [5.094, 0.275, 9.262], [0.727, 4.237, 5.069], [4.895, 2.551, 14.426], [5.269, 1.898, 9.356], [0.82, 8.267, 10.967], [1.226, 7.245, 8.158], [0.24, 4.218, 8.142], [2.196, 7.116, 14.056], [5.361, 7.169, 6.641], [0.87, 9.965, 7.981], [9.397, 2.346, 5.035], [8.073, 5.662, 11.545], [0.808, 1.172, 9.873], [4.699, 8.564, 6.254], [0.201, 0.786, 14.255], [9.644, 3.925, 5.437], [10.428, 0.563, 8.656], [7.395, 6.099, 10.142], [9.075, 0.056, 9.318], [4.219, 6.012, 6.574], [7.773, 5.666, 7.668], [6.551, 6.678, 5.649], [1.831, 1.915, 10.879], [7.059, 4.59, 12.205], [10.157, 3.562, 9.512], [0.819, 9.331, 6.481], [0.735, 3.128, 15.698], [2.749, 7.837, 7.996], [1.814, 3.294, 5.915], [8.257, 8.161, 8.745], [2.499, 0.856, 11.898], [2.273, 8.954, 10.846], [4.914, 3.622, 13.253], [3.039, 8.461, 14.287], [6.019, 4.172, 6.304], [0.948, 5.666, 8.254], [7.84, 9.558, 9.466], [6.53, 10.218, 8.813], [9.992, 1.498, 7.403], [10.247, 9.226, 11.704], [1.41, 1.772, 5.505], [4.36, 3.224, 9.607], [2.364, 9.515, 6.03], [7.235, 5.285, 6.159], [3.647, 9.219, 12.991], [2.934, 2.666, 10.03], [0.478, 7.802, 9.477], [10.085, 3.46, 11.154], [5.457, 4.696, 12.199], [4.112, 3.984, 8.221], [5.928, 7.349, 8.168], [10.37, 1.303, 5.821], [9.477, 4.896, 11.476], [1.076, 3.111, 11.684], [1.483, 3.366, 7.513], [10.462, 9.878, 16.718], [4.588, 10.234, 10.713], [4.894, 4.288, 10.732], [5.114, 6.222, 12.759], [8.346, 4.826, 5.042], [10.344, 1.558, 18.263], [3.356, 5.116, 22.109], [10.355, -0.135, 22.106], [8.707, 1.178, 20.188], [6.854, 7.643, 21.918], [5.238, 3.607, 19.581], [1.281, 5.765, 16.47], [3.549, 7.632, 19.725], [2.973, 9.378, 18.826], [1.588, 1.325, 20.222], [4.424, 7.962, 15.021], [10.356, 3.642, 23.494], [3.386, 1.382, 18.334], [8.604, 2.348, 23.866], [8.489, 3.723, 20.074], [1.605, 0.978, 22.388], [2.697, 3.664, 17.752], [5.104, 7.6, 23.874], [3.356, 3.64, 23.491], [5.032, 10.367, 16.568], [5.107, 0.977, 22.388], [1.494, 6.823, 20.08], [0.141, 9.626, 19.296], [6.806, 0.802, 18.524], [3.354, 2.389, 21.905], [8.812, 0.124, 18.325], [5.042, 1.172, 20.31], [1.609, 4.788, 23.925], [3.355, -0.138, 22.102], [8.605, 6.234, 22.405], [1.604, 2.348, 23.859], [6.669, 8.688, 13.773], [1.702, 5.393, 18.401], [8.606, 10.045, 23.922], [10.356, 5.118, 22.113], [6.813, 7.486, 19.739], [10.354, 8.897, 23.501], [1.547, 0.267, 18.458], [8.278, 6.96, 12.44], [5.105, 2.347, 23.86], [10.348, 2.393, 21.907], [8.63, 5.042, 18.554], [5.106, 4.787, 23.924], [10.12, 7.838, 19.808], [10.346, 7.644, 21.919], [8.603, 7.602, 23.88], [5.344, 8.766, 19.347], [6.854, 2.391, 21.906], [5.153, 6.464, 20.343], [8.605, 0.981, 22.391], [6.84, 2.448, 19.764], [5.108, 6.229, 22.402], [6.857, 3.64, 23.493], [6.867, 6.454, 15.172], [1.847, 0.984, 16.444], [8.732, 3.007, 14.64], [4.877, 0.034, 18.568], [3.355, 8.896, 23.497], [6.857, 5.116, 22.11], [1.606, 10.043, 23.919], [10.429, 2.765, 19.861], [5.104, 10.043, 23.92], [1.603, 7.601, 23.872], [8.607, 4.789, 23.926], [8.505, 8.911, 12.602], [3.448, 2.798, 19.783], [6.856, 8.895, 23.5], [1.777, 3.966, 20.07], [1.606, 6.23, 22.402], [6.856, -0.137, 22.106], [3.353, 7.641, 21.917], [8.59, 6.396, 20.282], [3.366, 6.429, 18.271], [8.53, 7.273, 16.228], [0.096, 5.218, 13.952], [7.285, 6.546, 17.972], [7.507, 9.314, 11.017], [7.608, 3.413, 17.725], [2.301, 2.707, 16.362], [3.498, 2.797, 15.154], [6.117, 2.644, 15.523], [6.453, -0.059, 15.171], [5.728, 7.195, 14.09], [7.777, 2.744, 16.124], [9.825, 7.898, 14.377], [9.933, 6.868, 18.072], [0.18, 4.757, 15.623], [0.546, 6.848, 13.559], [9.241, 2.283, 11.981], [8.151, 0.292, 13.621], [5.131, 1.032, 13.917], [8.277, 8.881, 19.356], [10.418, 4.26, 18.438], [9.038, 5.119, 16.285], [8.143, 1.041, 16.362], [7.636, 9.069, 16.525], [9.292, 1.657, 13.626]]}, "run_times": ["melt and quench of 2 cells with the learned potential PET-MAD, 64 runs (169 atoms): 3,075 to 6,263 s each on 4 vCPUs (AMD EPYC, Intel Xeon).", "r²SCAN relaxation, 128 runs (169 atoms): 196 to 2,552 s each on 16 vCPUs (AMD EPYC, Intel Xeon).", "HSE06 single point, 4 runs (169 atoms): 433 to 587 s each on 16 vCPUs (AMD EPYC)."]}